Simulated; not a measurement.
{"formula": "Sr2Au6Zn3", "space_group": "R-3c", "property": "optical response and colour of a metal", "method": {"name": "r²SCAN", "program": "dft", "known_error": "In our tests on 21 metals, its reflectance near 633 nm missed the measured one by 4 percentage points in the median, but by 19 to 28 in copper, TiN and AuAl₂, and in an earlier test by 38 in VN."}, "notes": ["The spectrum is that of independent particles, without local fields or spin–orbit coupling. The free electrons' damping isn't calculated, but taken as 0.1 eV. The transitions between bands are smeared by 0.1 eV, and their lifetimes, which would smooth peaks and dips, are left out.", "A reflectance is a flat surface's at normal incidence, and the colour is that of its mirror reflection in daylight. They and ε are means over polarisations. The film is free-standing and has that mean ε, and the sunlight is AM1.5G. The sphere is far smaller than the wavelength, and a value for a range is a mean over photon energy. The dip is the lowest clear local minimum from 390 to 750 nm, and its place is only rough.", "r²SCAN puts the filled d bands of Au too high, so any transitions from them begin too low, in a true metal by some tenths of an eV.", "The lowest plasmon is taken as the first energy at which ε₁ rises through zero with an ε₂ under 2, or under 5 if that zero is sharp."], "structure": {"cell": {"a": 8.449, "c": 21.863}, "sites": [["Sr", "12c", 0, 0, 0.092], ["Au", "36f", 0.0149, 0.3714, 0.3492], ["Zn", "18e", 0.188, 0, 0.25]], "relaxed_in": "r²SCAN", "starting_structure": "a calculated one from the Materials Project"}, "values": {"unscreened_plasma_energy_of_free_electrons_eV": 4.4, "least_unscreened_plasma_energy_over_polarisations_eV": 4.29, "polarisation_of_plasmon_and_onset": "none, as they are those of the mean ε", "lowest_plasmon_eV": null, "interband_onset_eV": null, "reflectance_percent": {"450 nm": 62, "550 nm": 65, "633 nm": 61, "650 nm": 60}, "permittivity_at_633_nm": {"ε1": -7.0, "ε2": 18}, "dip_in_reflectance": {"wavelength_nm": 690, "reflectance_percent": 60}, "interband_ε2": {"0.5 eV": 89, "0.75 eV": 46, "1 eV": 26, "1.25 eV": 21, "1.5 eV": 17, "2 eV": 18, "3 eV": 6.4, "5 eV": 5.4}, "plasmonic_quality_−ε1/ε2_at_633_nm": 0.39, "colour_CIELAB": {"L*": 84, "a*": -2, "b*": 2, "C*": 3}, "sunlight_absorbed_by_an_opaque_piece_percent": 32, "daylight_through_a_10_nm_film_percent": 28, "width_of_hyperbolic_range_eV": 0.0, "absorption_of_a_small_sphere_in_water_um2_per_um3": {"400 to 700 nm": 23, "700 to 1350 nm": 5.8}, "mean_interband_ε2_from_800_to_2500_nm": 35}, "ground_state": {"method": "r²SCAN", "program": "dft", "energy_above_hull_meV_per_atom": 0, "magnetic_order": "none"}, "notes_on_the_results": {"notes": ["The free electrons' plasma energy is 4.40 eV (4.3 across c and 4.6 along c). The mean ε₁ first rises through zero at 7.33 eV, but with an ε₂ of 2.4 that is too damped to count as a plasmon. With such a loss a zero counts only if its width is under a fifth of its energy, and this one's width is more than that energy. The mean ε has no plasmon up to 22 eV.", "The mean ε₂ of the transitions between bands is already over 1 at 0.3 eV, the lowest energy that is looked at, so no onset is given.", "At 633 nm, by axis, ε is −4.0 + 18i across c and −13 + 18i along c. Depending on the polarisation, it reflects 57% across c and 69% along c, a contrast of 12 points.", "Between 0.5 and 5 eV, a small sphere of it in water absorbs with its most prominent peak at 3.36 eV, where its cross-section for each volume is 71 μm² per μm³ and ε is −2.1 + 4.5i for the polarisation that absorbs most. The sphere's plasmon needs ε₁ near −3.5 and a small ε₂.", "From 7.14 eV to 7.62 eV, ε₁ is negative for one polarisation and positive for another. But to count as hyperbolic it has to be larger in size than ε₂ in both, and no such range is 0.05 eV wide. Within that stretch it comes nearest at 7.25 eV, where ε is −0.13 + 2.5i across c and 0.12 + 2.2i along c."]}, "run_times": {"this_property": ["r²SCAN single point with independent-particle optics (22 atoms, 5×5×5 k-mesh, 149 empty bands): 90 min on 16 vCPUs (AMD EPYC)."]}}